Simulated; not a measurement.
{"formula": "C6H28As4N2O20Zn4", "space_group": "P-1", "property": "relaxed structure and formation energy", "method": {"name": "r²SCAN+rVV10", "program": "dft", "known_error": "On molecular and organic crystals with hydrogen in our tests, none with a Hubbard U, it put 14 formation energies 0.1 eV per atom below their measured enthalpies, and made volumes 5% too small, on average. Its competing phases and elements may have used any of our builds. Put on one zero, their energies agreed within 0.13 meV per atom in nine of ten, but about one magnetic run in fifty ended in another state."}, "notes": ["The hull is built from a list of measured and predicted phases of these elements, in the same method. Most of those were relaxed by a learned potential and then loosely by DFT, which in a few left the potential's cell as it was.", "The formation energy leaves out zero-point energy, which matters with so much hydrogen, and in our tests those of compounds rich in N–H bonds lay 0.06 to 0.19 eV per atom below their measured enthalpies.", "An organic compound can lie far above the hull and still keep, since its bonds change only over high barriers.", "The groups are judged by their atoms' distances, and leave out bonds to metals.", "A label such as H1 counts that element's sites, in the structure's order.", "The gap in r²SCAN+rVV10 is typically 20 to 30% too narrow, by our tests."], "values": {"formation_energy_eV_per_atom": -0.898, "energy_above_hull_meV_per_atom": 102, "cohesive_energy_eV_per_atom": 3.98, "band_gap_eV": 3.93, "gap_is_direct": false, "least_direct_gap_eV": 4.02, "density_g_per_cm3": 3.0, "volume_Å3_per_atom": 8.73, "magnetic_order": "none", "covalent_groups_of_non_metals_per_formula_unit": {"C6H18N2": 1, "HAsO4": 2, "H2O": 4, "AsO4": 2}, "dimensions_of_bonding": 2, "is_polar": false, "nearest_neighbours_Å": {"H–O": 0.99, "N–H": 1.06, "H–C": 1.09, "As–O": 1.67, "Zn–O": 2.03}, "neighbours": {"N": "1 H at 1.06 Å and 3 C at 1.49 Å", "H1, H8, H9, H10 and H12": "1 O at 0.99 to 1.01 Å, facing 1 O at 1.59 to 1.68 Å (O–H···O 166 to 178°)", "H2, H3, H4, H5, H6, H11, H13 and H14": "1 C at 1.09 Å", "H7": "1 N at 1.06 Å, facing 1 O at 1.66 Å (N–H···O 170°)", "Zn1": "6 O (5 at 2.03 to 2.06 and 1 at 2.78 Å)", "Zn2": "6 O at 2.05 to 2.15 Å [ZnO₆ octahedron, angles 78 to 102°]", "C1 and C3": "3 H at 1.09 Å and 1 N at 1.49 Å", "C2": "2 H at 1.09 Å (111° apart), 1 N at 1.49 Å and 1 C at 1.52 Å (N–C–C 111°)", "As1 and As2": "4 O at 1.67 to 1.74 Å [AsO₄ tetrahedron, angles 106 to 113°]", "O1, O2, O9 and O10": "1 As at 1.68 to 1.70 Å and 2 Zn at 2.04 to 2.11 Å", "O3": "1 H at 1.01 Å, 1 As at 1.74 Å and 1 Zn at 2.78 Å (As–O–Zn 115°)", "O4": "1 H at 1.59 Å (bonded to another atom), 1 As at 1.72 Å and 1 Zn at 2.15 Å (As–O–Zn 122°)", "O5 and O8": "2 H at 0.99 to 1.00 Å (105° apart) and 1 Zn at 2.03 to 2.06 Å", "O6": "1 As at 1.67 Å", "O7": "2 H at 1.63 and 1.64 Å (bonded to other atoms) and 1 As at 1.68 Å"}, "shortest_distances_of_other_pairs_Å": {"Zn–Zn": 3.09}, "lowest_mixture_of_other_formulas": [{"formula": "Zn7(CO3)2(OH)10", "space_group": "C2/c", "share_of_atoms": 0.312, "formation_energy_eV_per_atom": -1.403, "structure_is_from": "the Materials Project"}, {"formula": "H2O", "space_group": "R-3", "share_of_atoms": 0.288, "formation_energy_eV_per_atom": -1.067, "structure_is_from": "the Materials Project"}, {"formula": "(NH4)4(CO3)(HCO3)2·H2O", "space_group": "Fmm2", "share_of_atoms": 0.206, "formation_energy_eV_per_atom": -0.915, "structure_is_from": "the Materials Project"}, {"formula": "(NH4)2CO3·H2O", "space_group": "Pnma", "share_of_atoms": 0.076, "formation_energy_eV_per_atom": -0.855, "structure_is_from": "OQMD"}, {"formula": "As", "share_of_atoms": 0.062}, {"formula": "C", "share_of_atoms": 0.055}], "energy_above_that_mixture_meV_per_atom": 102}, "structure": {"cell": {"a": 6.604, "b": 7.986, "c": 11.231, "alpha": 103.08, "beta": 101.04, "gamma": 96.36}, "sites": [["N", "2i", 0.2061, 0.2026, 0.0564], ["H", "2i", -0.0004, 0.6877, 0.7042], ["H", "2i", 0.0636, 0.6789, 0.9605], ["H", "2i", 0.0609, 0.3028, 0.9088], ["H", "2i", 0.1169, -0.0018, 0.893], ["H", "2i", 0.1735, 0.4587, 0.0554], ["H", "2i", 0.2099, 0.94, 0.0368], ["H", "2i", 0.2126, 0.225, 0.1538], ["H", "2i", 0.2499, 0.1607, 0.7352], ["H", "2i", 0.3144, 0.7624, 0.2529], ["H", "2i", 0.4204, 0.0359, 0.7433], ["H", "2i", 0.4317, 0.2076, 0.9469], ["H", "2i", 0.4754, 0.633, 0.2303], ["H", "2i", 0.4941, 0.3694, 0.093], ["H", "2i", 0.4873, 0.8509, 0.9077], ["Zn", "2i", 0.1579, 0.8846, 0.5494], ["Zn", "2i", 0.3389, 0.5629, 0.4082], ["C", "2i", 0.0843, 0.3299, 0.0103], ["C", "2i", 0.1109, 0.0185, 0.9919], ["C", "2i", 0.4275, 0.2343, 0.0458], ["As", "2i", 0.1797, 0.4596, 0.656], ["As", "2i", 0.3212, 0.1283, 0.3703], ["O", "2i", 0.0596, 0.6448, 0.4269], ["O", "2i", 0.143, 0.0685, 0.4499], ["O", "2i", 0.1517, 0.6745, 0.7154], ["O", "2i", 0.2407, 0.2941, 0.3083], ["O", "2i", 0.2658, 0.0364, 0.727], ["O", "2i", 0.2744, 0.3773, 0.775], ["O", "2i", 0.3306, 0.9672, 0.2471], ["O", "2i", 0.3312, 0.6375, 0.2435], ["O", "2i", 0.3526, 0.4659, 0.5651], ["O", "2i", 0.44, 0.8135, 0.5308]], "relaxed_in": "r²SCAN+rVV10", "before_relaxation": {"source": "a measured one from the Crystallography Open Database", "space_group": "P-1", "cell": {"a": 6.622, "b": 8.087, "c": 11.354, "alpha": 102.79, "beta": 101.15, "gamma": 96.64}, "sites": [["N", "2i", 0.2035, 0.2025, 0.0578], ["H", "2i", 0.0296, 0.6724, 0.7048], ["H", "2i", 0.0553, 0.6873, 0.9743], ["H", "2i", 0.0764, 0.316, 0.9251], ["H", "2i", 0.1065, 0.0035, 0.9035], ["H", "2i", 0.152, 0.4447, 0.0563], ["H", "2i", 0.1951, 0.9433, 0.0228], ["H", "2i", 0.203, 0.218, 0.139], ["H", "2i", 0.25, 0.139, 0.738], ["H", "2i", 0.291, 0.745, 0.253], ["H", "2i", 0.405, 0.031, 0.742], ["H", "2i", 0.4349, 0.2057, 0.9641], ["H", "2i", 0.457, 0.639, 0.235], ["H", "2i", 0.48, 0.3578, 0.0834], ["H", "2i", 0.4929, 0.8282, 0.9047], ["Zn", "2i", 0.1591, 0.8848, 0.5462], ["Zn", "2i", 0.3386, 0.5633, 0.411], ["C", "2i", 0.0834, 0.3305, 0.0121], ["C", "2i", 0.1097, 0.0206, 0.9912], ["C", "2i", 0.4263, 0.2376, 0.0494], ["As", "2i", 0.1801, 0.4547, 0.6553], ["As", "2i", 0.3186, 0.1306, 0.3708], ["O", "2i", 0.0584, 0.6457, 0.4279], ["O", "2i", 0.1435, 0.0696, 0.4501], ["O", "2i", 0.1535, 0.6634, 0.7186], ["O", "2i", 0.2375, 0.2938, 0.3108], ["O", "2i", 0.2659, 0.0281, 0.7236], ["O", "2i", 0.2734, 0.3695, 0.7702], ["O", "2i", 0.3265, 0.9727, 0.2499], ["O", "2i", 0.3272, 0.6405, 0.2477], ["O", "2i", 0.3523, 0.4659, 0.5665], ["O", "2i", 0.4422, 0.8109, 0.5324]]}}, "measured": ["Measured at an unlisted temperature: a = 6.622 Å, b = 8.087 Å, c = 11.354 Å, α = 102.79°, β = 101.15° and γ = 96.64° (Hajem et al., Acta Crystallographica C, 2000; COD 2011122). The relaxed volume is 2.6% smaller. In the measured cell, the relaxed fractional coordinates put every atom but H within 0.11 Å of its measured place, and every H within 0.25 Å. A measured place of H is often rough, above all where it was found with X-rays, which hardly see H and put it too near the atom that it is bonded to."], "notes_on_the_results": {"notes": ["DFT reaches this structure both by itself and after a learned potential has taken the relaxation's first steps. No distortion of lower symmetry was looked for, except any that an order of spins or orbitals brings, so the crystal may be unstable against one.", "Through its 6 O, each Zn shares edges with 2 Zn, and corners with 5 As. Through its 4 O, each As shares corners with 5 Zn. That count leaves out N and C.", "The strongest bonds, judged by their lengths, form layers and separate C₆H₁₈N₂ groups, and the shortest contact between those is H–O at 1.66 Å. Between atoms other than H it is N–O at 2.72 Å.", "The formation energy is relative to N₂ molecules, H₂ molecules, hcp Zn, graphite, grey As and O₂ molecules.", "No other structure of this formula was found to lie lower.", "No moments survive from a start with parallel spins.", "The band gap is indirect, from the zone-boundary point k = (−0.5, 0.5, 0.5) to Γ. The least direct gap lies at Γ. Here k is in the reciprocal axes of the conventional cell."]}, "run_times": {"relaxation_and_ground_state": ["The learned potential PET-MAD, first guess at the structure, which DFT may not use (64 atoms): 29 s on 4 vCPUs (AMD EPYC).", "r²SCAN+rVV10 single point, 2 runs (64 atoms, 16 k-points, spin-polarised): 14 to 16 s each on 16 vCPUs (AMD EPYC).", "r²SCAN+rVV10 relaxation, 3 runs (64 atoms): from 21 s (12 k-points, 9 steps) to 41 s (16 k-points, 11 steps) on 16 vCPUs (AMD EPYC), summing to 1.7 min.", "r²SCAN+rVV10 single point with band energies, 2 runs (64 atoms, 20 k-points): 22 s (bands at 29 k-points) and 35 s (bands at 107 k-points) on 16 vCPUs (AMD EPYC).", "Together these used 52 vCPU-minutes."]}}